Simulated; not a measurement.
{"formula": "Ba2RuCuN", "space_group": "P4/mmm", "property": "electric field gradients and quadrupole couplings", "method": {"name": "r²SCAN+rVV10", "program": "dft", "known_error": "In our tests on 74 crystals, 83 quadrupole couplings of various elements lay typically 10% from the measured ones, and within 25% four times in five, though small ones can be far off."}, "notes": ["The gradients are for atoms at rest. Vzz is the tensor's principal value of largest size. A coupling is the size of eQVzz/h, for the isotope's tabulated quadrupole moment Q (Stone, IAEA, INDC(NDS)-0833, 2021)."], "caution": "Some of these results are doubtful; see the notes after them.", "values": {"sites": {"Ba": {"Vzz_1e21_V_per_m2": -22.9, "asymmetry": 0.02, "isotope": "137Ba", "quadrupole_coupling_size_MHz": 131, "highest_NQR_line_MHz": 65.4}, "Ru": {"Vzz_1e21_V_per_m2": -23.8, "asymmetry": 0.0, "isotope": "101Ru", "quadrupole_coupling_size_MHz": 265, "highest_NQR_line_MHz": 79.4}, "Cu": {"Vzz_1e21_V_per_m2": 0.35, "asymmetry": 0.0, "Vzz_axis": "along c (towards a neighbouring Cu)", "isotope": "63Cu", "quadrupole_coupling_size_MHz": 1.88, "highest_NQR_line_MHz": 0.939}, "N": {"Vzz_1e21_V_per_m2": -5.71, "asymmetry": 0.0, "isotope": "14N", "quadrupole_coupling_size_MHz": 2.82, "highest_NQR_line_MHz": 2.12}}}, "structure": {"cell": {"a": 5.673, "c": 3.773}, "sites": [["Ba", "2e", 0, 0.5, 0.5], ["Ru", "1a", 0, 0, 0], ["Cu", "1c", 0.5, 0.5, 0], ["N", "1b", 0, 0, 0.5]], "relaxed_in": "r²SCAN+rVV10", "starting_structure": "a calculated one from the Alexandria database"}, "ground_state": {"method": "r²SCAN+rVV10", "program": "dft", "energy_above_hull_meV_per_atom": 133, "magnetic_order": "none"}, "notes_on_the_results": {"notes": ["At Cu, a coarser mesh of k-points changes the gradient by 23%.", "By Löwdin's projections, Cu's d orbitals hold 9.82 electrons, and dxy + dx²−y² − (dxz + dyz)/2 − dz² is +0.01, with z along the axis of Vzz. These counts move charge from anions to cations, so they compare only between sites with like neighbours, and to about 0.03 electron. A positive imbalance makes Vzz more positive, but uneven p orbitals, which aren't counted, often outweigh it.", "At Ba, Ru and N, a coarser mesh of k-points may change the gradient by up to a quarter, or by 0.04 × 10²¹ V/m² where it is small."]}, "run_times": {"this_property": ["r²SCAN+rVV10 single point with electric field gradients (5 atoms, 3,000 k-points): 11 s on 16 vCPUs (AMD EPYC).", "r²SCAN+rVV10 single point with electric field gradients (5 atoms, 1,536 k-points): 20 s on 4 vCPUs (AMD EPYC).", "r²SCAN+rVV10 single point (5 atoms, 648 k-points): 13 s on 4 vCPUs (AMD EPYC).", "Together these used 5.1 vCPU-minutes."]}}